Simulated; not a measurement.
{"molecule": "Te(CF3)2", "what": "The cross section and rate for the ionisation of bis(trifluoromethyl)tellurium by electrons, with its polarisability, in the gas", "formula": "C2F6Te", "ligands": {"CF3": "trifluoromethyl"}, "about": "Each species is calculated as one molecule in vacuum, in its lowest form found. Molecules are chosen to fill series, and some have never been made.", "series": ["The ions of M(CF3)2, in the gas", "The ions of Te(CF3)X, in the gas", "The ions of TeX2, in the gas", "The ions of TeH₂₋ₙ(CF3)ₙ, in the gas", "The ions of TeMe₂₋ₙ(CF3)ₙ, in the gas", "The ions of Te(CF3)₂₋ₙClₙ, in the gas"], "method": {"structure": "The lowest form found of the neutral, a singlet, from starts that the learned potential OrbMol-v2 proposed. It was relaxed in ωB97X-D3(BJ), in PySCF.", "cross_section": "The binary-encounter-Bethe (BEB) model of Kim and Rudd (Phys. Rev. A 50, 3954), a formula with no fitted constant, on the binding and kinetic energies of Hartree–Fock orbitals from PySCF 2.15.1. Those are in def2-TZVP. The level with the largest share (93%) of the orbital that ωB97X-D3(BJ)'s ion lacks is moved to ωB97M-V's vertical ionisation energy, as is any that lies above that, and the others keep Hartree–Fock's energies, which are often too deep. The rates depend strongly on those levels, so they're rougher than the peak. It's the total over all the ions that a collision gives, but leaves out excitation followed by autoionisation. Orbitals of like energies are listed together. Atoms beyond Ne have that basis uncontracted, and SBKJC core potentials, after Huo and Kim (Chem. Phys. Lett. 319, 576). Ionisation from those cores is left out.", "on_G₀W₀'s_levels": "The same sum, on ωB97X-D3(BJ)'s orbitals in that basis, with their binding energies from PySCF's G₀W₀ (density-fitted, by analytic continuation), and with no level moved. Each estimates a band of the photoelectron spectrum, without spin–orbit coupling, though beyond about 20 eV a real band often breaks up into satellites. Levels that DFT puts deeper than 40 eV only keep DFT's energies, and are marked so. A level's make-up is Löwdin's, in the free atoms' orbitals.", "dipole_and_polarisability": "ωB97M-V without its VV10 term, in PySCF, with all electrons in x2c-TZVPPall and diffuse functions. The polarisability is the electronic part alone, from the dipole in small static fields."}, "checks_against_measurements": ["On 13 measured peak cross sections of main-group molecules (etchants, CO2 and halides of Si, Ga, Ge and Sn), BEB on Hartree–Fock's levels is off by a mean of 1.54 Å² (20.6%), and it misses the limits that were set beforehand (20% in values, 50% in their differences, and 85% of those with the right sign). Its mean signed error is -9.8%, and its largest is 3.71 Å². Its differences between related molecules are 38% off, and 10 of the 11 that are clearly not zero have the right sign. On those 13, BEB on G₀W₀'s levels is off by 22.7%, and misses the limits too. On 7 more (alcohols, oxides of nitrogen and C2H2), which are too few to judge, the two are off by 12.5% and 20.6%, or 16.1% and 19.5% with a rough value for SiMe4.", "The rates, and the cross sections away from the peak, aren't checked.", "On 240 measured photoelectron bands up to 20 eV, of 50 small closed-shell molecules with no metal (matched in order), G₀W₀ is off by a mean of 0.24 eV (1.6%) and at most 1.0 eV, which passes the limit of 3% that was set beforehand. On 58 measured first bands of closed shells, many with heavy atoms, G₀W₀ is off by a mean of 0.15 eV (1.3%) and at most 0.5 eV, which passes the limit of 3% that was set beforehand. Radicals' aren't checked.", "On 16 measured polarisabilities (of hydrides, halides, three metallocenes and OsO4), ωB97M-V is off by a mean of 0.31 Å³ (3.6%), which passes the limit of 6% that was set beforehand, as do its trends. It had no case like this one, so this counts as unchecked."], "vertical_ionisation_energy_eV": {"ωB97M-V": 9.65, "PBE0-D3(BJ)": 9.56, "r²SCAN-D4": 9.45, "B2GP-PLYP-D3(BJ)": 9.64, "CCSD(T)": 9.71}, "Hartree–Fock_orbitals_[binding_eV,kinetic_eV,electrons]": [[9.9, 14.8, 2, "moved to the ionisation energy"], [12.8, 36.7, 2], [13.8, 56.5, 2], [18.2, 94.7, 4], [18.6, 91.2, 8], [19.8, 84.7, 8], [20.1, 58.6, 2], [22.4, 66.9, 2], [22.9, 75.3, 8], [24.6, 49.6, 2], [26.7, 80.2, 2], [27.6, 60.6, 2], [45.0, 105.2, 8], [47.6, 91.5, 4], [313.9, 436.6, 4], [717.2, 1013.4, 12]], "BEB_cross_section_Å²": {"10 eV": 0.0738, "12 eV": 0.508, "15 eV": 1.27, "20 eV": 2.59, "30 eV": 5.98, "50 eV": 9.82, "70 eV": 11.4, "100 eV": 12.0, "200 eV": 10.7, "500 eV": 6.96, "1000 eV": 4.42}, "its_peak": {"eV": 104, "Å²": 12.0}, "BEB_rate_coefficient_for_Maxwellian_electrons_m³_per_s": {"kT = 2 eV": {"value": 2.4e-16, "with_the_methods'_highest_and_lowest_ionisation_energies": [2.3e-16, 2.7e-16]}, "kT = 3 eV": {"value": 1.7e-15, "with_the_methods'_highest_and_lowest_ionisation_energies": [1.7e-15, 1.9e-15]}, "kT = 5 eV": {"value": 1.1e-14, "with_the_methods'_highest_and_lowest_ionisation_energies": [1.1e-14, 1.1e-14]}, "kT = 10 eV": {"value": 6.2e-14, "with_the_methods'_highest_and_lowest_ionisation_energies": [6.1e-14, 6.3e-14]}}, "on_G₀W₀'s_levels": {"G₀W₀_levels_[binding_eV,kinetic_eV,electrons,make-up]": [[9.5, 17.1, 2, "93% Te 5p"], [12.1, 44.2, 2, "46% Te 5p, 28% F 2p"], [12.7, 62.9, 2, "47% F 2p, 26% Te 5p"], [15.6, 96.7, 4, "100% F 2p"], [16.1, 92.3, 6, "98% F 2p"], [16.4, 90.2, 2, "98% F 2p"], [17.2, 85.4, 8, "99% F 2p"], [17.9, 57.7, 2, "61% F 2p, 31% Te 5s"], [19.8, 61.3, 2, "61% F 2p, 28% C 2p"], [20.6, 77.1, 8, "74% F 2p"], [22.1, 57.9, 2, "47% F 2p, 21% Te 5s"], [23.8, 83.8, 2, "56% F 2p, 21% F 2s"], [24.2, 49.3, 2, "27% Te 5s, 25% F 2p"], [38.5, 105.6, 8, "82% F 2s"], [40.0, 89.9, 4, "69% F 2s, 20% C 2s", "DFT's"], [287.2, 436.0, 4, "100% C 1s", "DFT's"], [675.3, 1012.8, 12, "100% F 1s", "DFT's"]], "BEB_cross_section_Å²": {"10 eV": 0.0918, "12 eV": 0.512, "15 eV": 1.38, "20 eV": 3.34, "30 eV": 7.56, "50 eV": 11.9, "70 eV": 13.6, "100 eV": 14.1, "200 eV": 12.5, "500 eV": 8.04, "1000 eV": 5.07}, "its_peak": {"eV": 100, "Å²": 14.1}, "BEB_rate_coefficient_for_Maxwellian_electrons_m³_per_s": {"kT = 2 eV": 2.6e-16, "kT = 3 eV": 2e-15, "kT = 5 eV": 1.3e-14, "kT = 10 eV": 7.6e-14}, "agreement": "Its first level, at 9.55 eV, is 1% below ωB97M-V's vertical ionisation energy without its spin–orbit shift. Its peak is 18% above that on Hartree–Fock's levels, and its rate at kT = 3 eV is 16% above theirs."}, "in_ωB97M-V": {"dipole_moment_D": 1.82, "mean_polarisability_Å³": 10.5}, "atoms_in_ωB97X-D3(BJ)_Å": "Te 0.000 0.000 0.000; F 1.845 -1.036 1.929; C 1.875 -0.895 0.593; F 2.067 -2.101 0.053; F 2.932 -0.141 0.281; F -0.510 0.541 -2.764; C 0.518 -0.012 -2.098; F 0.709 -1.243 -2.580; F 1.616 0.700 -2.366", "run_times": ["ωB97X-D3(BJ) relaxations of a neutral species, with its vibrations, and its single points in four functionals and with spin–orbit coupling, and its ions at that structure, its Hartree–Fock orbitals and its dipole in small fields, in PySCF (9 atoms): 917 s on 8 vCPUs (AMD EPYC).", "ωB97X-D3(BJ) single points of a neutral and its cation, with the neutral's Hartree–Fock orbitals and G0W0 levels, in PySCF (9 atoms): 117 s on 8 vCPUs (AMD EPYC)."]}